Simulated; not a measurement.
{"formula": "ReCl3", "space_group": "R-3m", "property": "orbital make-up of the electronic states", "method": {"name": "r²SCAN+rVV10, with Löwdin's projections of the states", "program": "our DFT code", "known_error": "In our tests on 61 crystals, our DFT code and VASP agreed within 0.05 eV on a centre and 1 point on a share nine times in ten, but another choice of orbitals often changes a share by 10 to 60% of itself, and typically moves a centre by 0.1 eV, or by 0.3 for an early metal's d and 0.7 for a metal's p."}, "notes": ["Our DFT code projects the states on free atoms' orbitals, made orthogonal by Löwdin's method, and our own script averages over energy, so counts and shares are approximate.", "A shell's centre is the mean energy of the middle 80% of its filled states, over all its element's atoms, and its marks are the means around their 10% and 90% points. Its count includes its share of the bonds, so a formally empty shell has one too.", "Energies are from the valence-band top, and states are counted down to −12 eV, or −17 for Cl 3p. A shell may have gaps between its marks, so its centre is a mean and needn't be a level. Weight in a distant band can pull a mark far out, and the centre too.", "The shares of the highest filled and the lowest empty state are means over any states that are degenerate with them. Those within 0.3 eV can differ, since a flatter band nearby can outweigh that state.", "The rest of the states lies in shells that aren't named, such as most elements' outer s, or in no orbital, as between the atoms. Most metals' empty p shells aren't projected on, so their neighbours' counts and shares take in part of that weight.", "These states are calculated without spin–orbit coupling, which would split Re 5d."], "caution": "The crystal's structure or ground state is in some doubt; see the notes after the results.", "values": {"filled_shells": {"Re 5d": {"electrons_per_atom": 5.3, "centre_eV": -3.68, "lower_mark_eV": -6.0, "upper_mark_eV": -0.6}, "Cl 3p": {"electrons_per_atom": 5.3, "centre_eV": -3.54, "lower_mark_eV": -5.9, "upper_mark_eV": -1.6}}, "shares_within_0.3_eV_of_the_valence_band_top_percent": {"Re 5d": 53, "Cl 3p": 46, "the rest": 1}, "shares_within_0.3_eV_of_the_conduction_band_bottom_percent": {"Re 5d": 75, "Cl 3p": 24, "the rest": 1}, "shares_of_the_highest_filled_state_percent": {"Re 5d": 52, "Cl 3p": 47, "the rest": 1}, "shares_of_the_lowest_empty_state_percent": {"Re 5d": 72, "Cl 3p": 27, "the rest": 2}}, "structure": {"cell": {"a": 10.215, "c": 20.3}, "sites": [["Re", "18h", 0.0787, 0.9213, 0.2742], ["Cl", "18h", 0.1059, 0.8941, 0.1657], ["Cl", "18h", 0.1059, 0.8941, 0.3887], ["Cl", "18h", 0.1569, 0.8431, 0.7235]], "relaxed_in": "r²SCAN+rVV10", "starting_structure": "a measured one from the Crystallography Open Database"}, "ground_state": {"method": "r²SCAN+rVV10", "program": "our DFT code", "energy_above_hull_meV_per_atom": 0, "magnetic_order": "none"}, "notes_on_the_results": {"notes": ["The remaining notes are on the crystal's structure and ground state.", "At its size, the gap in r²SCAN+rVV10 is typically 20 to 40% too narrow, by our tests, and can be under half the real one."]}, "run_times": {"this_property": ["Our DFT code, r²SCAN+rVV10 single point with density of states (24 atoms, 3×3×3 k-mesh, 7×7×7 k-mesh for the density of states): 37 s on 16 vCPUs (AMD EPYC)."]}}